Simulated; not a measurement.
{"formula": "LiGeTaO5", "space_group": "C2/c", "property": "refractive index and optical absorption", "method": {"name": "r²SCAN by independent particles, moved to HSE06's gap, without excitons, local fields, phonons or spin–orbit coupling", "program": "dft", "known_error": "In our tests on 54 crystals with direct gaps over 1.2 eV, it missed the refractive index measured below the gap by 3% on average, while Abbe numbers were about a quarter too high, and absorption near the edge was often only half the measured."}, "notes": ["The onsets share the error of HSE06's gap. In our tests on 35 oxides of early transition metals to which it gave over 4 eV, HSE06's gap was always wider than the measured one, mostly an edge of absorption, by 1.0 eV on average.", "Coordinates of k are in the reciprocal axes of the conventional cell.", "The remaining notes are on the crystal's structure and ground state.", "In a wide-gap oxide of Ti, V, Nb, Ta, Mo or W, the gap in r²SCAN is typically 0 to 15% below the measured edge of absorption, by our tests."], "values": {"refractive_index_at_long_wavelengths": 1.87, "electronic_permittivity": 3.48, "refractive_index_at_589_nm": 1.9, "refractive_index_at_589_nm_by_polarisation": {"perpendicular to the bc plane": 1.85, "along b": 1.9, "along c": 1.95}, "birefringence_at_long_wavelengths": 0.084, "birefringence_at_589_nm": 0.094, "abbe_number": 36, "onset_of_direct_absorption_at_1_per_μm_eV": 5.95, "onset_above_band_gap_eV": 0.45, "onset_of_direct_absorption_at_10_per_μm_eV": 6.17, "direct_absorption_at_589_nm_per_μm": 0, "efficiency_of_an_ideal_solar_cell_0.5_μm_thick_by_direct_absorption_percent": 0.0}, "structure": {"cell": {"a": 7.599, "b": 8.104, "c": 7.492, "beta": 119.58}, "sites": [["Li", "4e", 0, 0.3078, 0.25], ["Ge", "4e", 0, 0.6388, 0.25], ["Ta", "4a", 0, 0, 0], ["O", "4e", 0, 0.0675, 0.25], ["O", "8f", -0.0013, 0.2381, 0.558], ["O", "8f", 0.1985, 0.4962, 0.3489]], "relaxed_in": "r²SCAN", "starting_structure": "a measured one from the Crystallography Open Database"}, "ground_state": {"method": "r²SCAN", "program": "dft", "energy_above_hull_meV_per_atom": 8, "magnetic_order": "none"}, "notes_on_the_results": {"notes": ["Every transition is moved up by 1.12 eV, which makes the least direct gap 5.50 eV, as in HSE06. That is also its band gap.", "The transition across r²SCAN's least direct gap, at the zone-boundary point k = (0.5, 0.5, 0), is forbidden or nearly so: its Kane energy 2|p|²/m is under 0.01 eV. The first transition at that point whose mean Kane energy is 1 eV or more lies 0.47 eV higher.", "Direct absorption that is under 1 per μm, but can still matter in a thick piece, begins at the least direct gap of 5.50 eV.", "The polarisations' onsets lie close together: their spread, from where one reaches 1 per μm to where all do, is 0.04 eV.", "Up to 12 eV, the mean ε₂, smoothed, has a peak of 7.3 at 6.8 eV."]}, "run_times": {"this_property": ["HSE06 single point with band energies (16 atoms, 32 k-points, bands at 3 k-points): 18 s on 16 vCPUs (AMD EPYC).", "r²SCAN single point with independent-particle optics, 2 runs (16 atoms, 75 k-points): 27 s (1 k-point for the optics, 37 empty bands) and 4.1 min (56 empty bands) on 4 vCPUs (AMD EPYC).", "Together these used 23 vCPU-minutes."]}}